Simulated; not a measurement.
{"formula": "Cr2O3", "space_group": "R-3c", "property": "relaxed structure and ground state", "method": {"name": "optB86b-vdW", "program": "VASP 6.6.1", "in_general": "The crystal is relaxed with density functional theory in VASP, a plane-wave PAW code, using optB86b-vdW, a nonlocal van der Waals functional, with spin. DFT starts from a learned potential's guess (PET-MAD or PET-OMat) where that lies near the starting structure, and from the starting structure too where the guess goes far. A few collinear magnetic orders are tried wherever a moment survives, and the relaxation keeps the starting symmetry unless such an order lowers it. All this is at 0 K, for perfectly ordered crystals, without zero-point energy, spin–orbit coupling or a Hubbard U. VASP gives the energies, forces and stresses, and our own optimiser moves the atoms and the cell, with the stress corrected for the finite cutoff.", "caveats": ["This functional's exchange is a GGA's, which makes a magnetic insulator's gap far too narrow, or closes it. In our test rev-vdW-DF2 gave NiCl₂ 1.0 eV, where HSE06 gave 4.2."]}, "notes": ["This functional's exchange is a GGA's, which makes a magnetic insulator's gap far too narrow, or closes it. In our test rev-vdW-DF2 gave NiCl₂ 1.0 eV, where HSE06 gave 4.2."], "structure": {"cell": {"a": 4.898, "c": 13.753}, "sites": [["Cr", "12c", 0, 0, 0.1551], ["O", "18e", 0.313, 0, 0.25]], "relaxed_in": "optB86b-vdW", "starting_structure": "a measured one from the Crystallography Open Database", "before_relaxation": {"space_group": "R-3c", "cell": {"a": 4.957, "c": 13.592}, "sites": [["Cr", "12c", 0, 0, 0.1525], ["O", "18e", 0.3057, 0, 0.25]]}}, "values": {"volume_Å3_per_atom": 9.52, "density_g_per_cm3": 5.3, "formation_energy_eV_per_atom": -2.146, "band_gap_eV": 1.51, "least_direct_gap_eV": 1.57, "magnetic_order": "antiferromagnetic", "net_spin_moment_μB_per_formula_unit": 0.0, "largest_atomic_spin_moment_μB": 2.19}, "measured": ["Measured at an unlisted temperature: a = 4.957 Å and c = 13.592 Å (Sawada, Materials Research Bulletin, 1994; COD 9015000). The relaxed volume is 1.2% smaller. In the measured cell, the relaxed fractional coordinates put every atom within 0.04 Å of its measured place."], "notes_on_the_results": {"notes": ["Relaxed Cr₂O₃: space group R-3c, 10 atoms in the primitive cell, 9.52 Å³ per atom, 5.30 g/cm³", "Neighbours: Cr has 6 O (3 at 1.95 and 3 at 2.01 Å) [CrO₆ octahedron, angles 83 to 97°]. O has 4 Cr (2 at 1.95 and 2 at 2.01 Å). The shortest Cr–Cr distance is 2.61 Å.", "Formation energy: −2.146 eV per atom, from antiferromagnetic bcc Cr (space group Im-3m) and O₂ molecules.", "Magnetism: antiferromagnetic, with no net moment. Spins are opposed in all of the Cr–Cr pairs at 2.61 Å and in all at 2.85 Å. The spins form alternating (012) layers, 1.4 to 2.2 Å apart. The moments within atomic spheres, whose radii are about 0.4 of each atom's shortest bond and so grow with it, are Cr ±2.19 μB.", "This is the lowest state found from 12 collinear starts. On the structure relaxed from parallel spins, rougher runs with fewer k-points give the states these energies in meV per Cr, by the share of Cr–Cr pairs that are opposed: this order (all at 2.71 Å, all at 2.93 Å and none at 3.66 Å), −90; all at 2.71 Å, 2/3 at 2.93 Å and 1/3 at 3.66 Å, −61; all at 2.71 Å, half at 2.93 Å and half at 3.66 Å, −45; none at 2.71 Å, all at 2.93 Å and all at 3.66 Å, −36; parallel, 0. With each relaxed and with the full k-points, this state lies 131 meV per Cr below parallel spins. The list leaves out further states, from −31 up.", "Band gap (optB86b-vdW): 1.51 eV, indirect, from a point near k = (0.22, 0.22, 0) to a point near k = (0.04, 0, 0.78). The least direct gap is 1.57 eV, at a point near k = (0, 0.34, 0.8). Here k is in the reciprocal axes of the conventional cell."]}, "run_times": {"this_calculation": ["VASP, optB86b-vdW single point, 10 runs (10 atoms): from 26 s (108 k-points, light settings) to 1.9 min (6×6×6 k-mesh, spin-polarised) on 16 vCPUs, summing to 10 min.", "VASP, optB86b-vdW single point, 6 runs (20 atoms, spin-polarised, light settings): from 68 s (54 k-points) to 2.4 min (49 k-points) on 32 vCPUs, summing to 11 min.", "The learned potential PET-OMat, finite-difference Hessian to precondition DFT's relaxation, 3 runs: from 10 s (10 atoms) to 10 s (20 atoms) on 4 vCPUs (AMD EPYC), summing to 30 s.", "VASP, optB86b-vdW relaxation, 2 runs (10 atoms, spin-polarised): 3.5 min (4×4×4 k-mesh, 5 steps) and 4.1 min (98 k-points, 4 steps) on 16 vCPUs (AMD EPYC).", "VASP, optB86b-vdW relaxation (20 atoms, 24 k-points, spin-polarised, 5 steps): 7.0 min on 32 vCPUs (AMD EPYC).", "VASP, optB86b-vdW single point with band energies (10 atoms, 6×6×6 k-mesh, bands at 146 k-points, spin-polarised): 4.6 min on 16 vCPUs (AMD EPYC).", "Together these used 15 vCPU-hours."]}}